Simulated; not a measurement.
{"formula": "CuAsS", "space_group": "Pnma", "property": "phonon-limited electrical resistivity", "method": {"name": "An attempt at harmonic phonons and their coupling to the electrons by linear response in r²SCAN, without spin–orbit coupling, and then at the Boltzmann equation, whose result our own script scales to the converged plasma energy", "program": "dft"}, "notes": ["The DFT code relaxed the crystal again in r²SCAN, where its volume is the same. Linear response gave its harmonic phonons and their coupling to the electrons, on a mesh that stands for a supercell 11 Å wide. The electrons' smearing of 0.4 eV, with which the phonons were calculated, can hide a weak charge-density wave. For the sums over the Fermi surface, the phonons and their coupling were interpolated onto a much denser mesh.", "The remaining notes are on the crystal's structure and ground state.", "r²SCAN puts Cu's and Ag's filled d levels too high, so such a compound's gap is typically 0.6 to 1.1 eV too narrow, and can close."], "caution": "Some of these results are doubtful; see the notes after them.", "structure": {"cell": {"a": 11.34, "b": 3.77, "c": 5.41}, "sites": [["Cu", "4c", 0.1741, 0.25, 0.0672], ["As", "4c", 0.0134, 0.25, 0.3487], ["S", "4c", 0.3318, 0.25, 0.3273]], "relaxed_in": "r²SCAN", "starting_structure": "a measured one from the Crystallography Open Database"}, "values": {"resistivity_300K_microohm_cm": null}, "ground_state": {"method": "r²SCAN", "program": "dft", "energy_above_hull_meV_per_atom": 0, "magnetic_order": "none"}, "notes_on_the_results": {"notes": ["No value is given. It is a semimetal or a poor metal, with a plasma energy of 0.1 eV in r²SCAN, whose few carriers depend too much on the functional and the mesh.", "Along one direction its plasma energy is only 0.079 eV, so it hardly conducts that way, and the Boltzmann equation is unsure there. Its Fermi surface has features that are too fine for the mesh. The run's numbers follow all the same. They may be far off.", "By the Boltzmann equation, phonons give a perfect crystal 71.4 μΩ cm at 300 K, as the inverse of its mean conductivity. It is 580 along a, 26.3 along b and 428 along c.", "Carriers, in r²SCAN: a plasma energy of 0.13 eV, 0.01 states per eV per atom at the Fermi level, and a root mean square speed of 0.16 × 10⁶ m/s. The plasma energy is a root mean square over directions. It is 0.0795 along a, 0.189 along b and 0.100 along c. The density of states is averaged over much less than 0.1 eV, and a mean over that range differs from it.", "Scattering: λ = 0.02, and λ_tr = 0.02 with each collision counted by how much it turns the current. Half of λ_tr comes from phonons under 7.8 meV. The lifetime, by Drude's formula, is 3948 fs.", "In μΩ cm, the resistivity is 1207 λ_tr over the square of the plasma energy in eV, times 0.96 for how fully 300 K excites the phonons, and times 0.06 for the rest: the current favours the states that scatter least, and the bands change within kT of the Fermi level. With only the temperature and the phonons' excitation changed, as in Ziman's formula, it rises by 0.356% per K at 300 K, and falls to 14 μΩ cm at 77 K, where that formula errs high. Half of the resistivity at 77 K comes from phonons under 7.3 meV.", "The mean free path, weighted by the current, is 149 nm. A square wire 8 nm wide along b, the best of three directions at right angles, would have 165 μΩ cm, if its walls scatter every electron diffusely. That isn't converged, so it isn't among the values.", "By Drude's formula, the resistivity is scaled from the plasma energy on the Fermi surface's mesh to the converged one. The mean free path isn't scaled, and its change with the mesh isn't given. With an eighth of the points on the mesh for the Fermi surface, the resistivity comes out 100% lower, and changes by up to 168% along single directions, and the wire's differs by 275%. The density of states on the mesh for the Fermi surface is 75% above the converged one, so λ is probably about as much too high. The figure that is given for the states at the Fermi level is the converged one, and not the mesh's. The phonons' own mesh wasn't refined. The phonons were calculated directly at none of the wavevectors that would double the primitive cell, so an instability there could be missed."], "on_the_method": {"known_error": "In our tests it gave 0.35 to 1.6 times the measured resistivities of 37 compounds, and typically 0.85 times. Those runs had passed the checks that this one failed."}}, "run_times": {"this_property": ["r²SCAN single point, 2 runs (12 atoms): 10 s (36 k-points) and 31 s (378 k-points) on 4 vCPUs (AMD EPYC).", "r²SCAN relaxation (12 atoms, 180 k-points, 2 steps): 11 s on 16 vCPUs (AMD EPYC).", "r²SCAN DFPT electron–phonon coupling with its ground state, Boltzmann resistivity and Eliashberg equations (12 atoms, 243 k-points, 9-point q-mesh, 4,608-point fine k- and q-mesh): 3.6 h on 60 vCPUs (Intel Xeon).", "Together these used 217 vCPU-hours."]}}